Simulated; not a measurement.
{"formula": "Cr4SbSe8", "space_group": "R-3m", "property": "orbital make-up of the electronic states", "method": {"name": "r²SCAN, with Löwdin's projections of the states", "program": "our DFT code", "known_error": "In our tests on 61 crystals, our DFT code and VASP agreed within 0.05 eV on a centre and 1 point on a share nine times in ten, but another choice of orbitals often changes a share by 10 to 60% of itself, and typically moves a centre by 0.1 eV, or by 0.3 for an early metal's d and 0.7 for a metal's p."}, "notes": ["Our DFT code projects the states on free atoms' orbitals, made orthogonal by Löwdin's method, and our own script averages over energy, so counts and shares are approximate.", "A shell's centre is the mean energy of the middle 80% of its filled states, over all its element's atoms, and its marks are the means around their 10% and 90% points. Its count includes its share of the bonds, so a formally empty shell has one too.", "Energies are from the Fermi level, and states are counted down to −17 eV. A shell may have gaps between its marks, so its centre is a mean and needn't be a level. Weight in a distant band can pull a mark far out, and the centre too.", "Densities of states are of both spins, and are converged to about 5%, except beside narrow peaks and in dips. Those at the Fermi level are averaged over about 0.1 eV, so beside a steep edge they take in its tail.", "The rest of the states lies in shells that aren't named, such as most elements' outer s, or in no orbital, as between the atoms. Most metals' empty p shells aren't projected on, so their neighbours' counts and shares take in part of that weight.", "These states are calculated without spin–orbit coupling, which would split Sb 5p and Se 4p.", "The remaining notes are on the crystal's structure and ground state.", "Without a U, r²SCAN can turn an insulating sulfide or selenide with moments into a metal, as r²SCAN did GaV₄S₈ in our tests, though most such metals had no gap in HSE06 either.", "r²SCAN can give a metal moments that are too large, or that the real one lacks, and can choose the wrong order."], "structure": {"cell": {"a": 7.274, "c": 19.778}, "sites": [["Cr", "3a", 0, 0, 0], ["Cr", "9e", 0.5, 0, 0], ["Sb", "3b", 0, 0, 0.5], ["Se", "6c", 0, 0, 0.2609], ["Se", "18h", 0.1658, 0.8342, 0.5945]], "relaxed_in": "r²SCAN", "starting_structure": "a calculated one from the Alexandria database"}, "values": {"filled_shells": {"Cr 3d": {"electrons_per_atom": 4.8, "centre_eV": -2.06, "lower_mark_eV": -4.6, "upper_mark_eV": -0.8}, "Sb 5s": {"electrons_per_atom": 1.9, "centre_eV": -8.96, "lower_mark_eV": -13.9, "upper_mark_eV": -2.0}, "Sb 5p": {"electrons_per_atom": 2.3, "centre_eV": null, "lower_mark_eV": null, "upper_mark_eV": -1.8}, "Se 4p": {"electrons_per_atom": 4.5, "centre_eV": -2.75, "lower_mark_eV": -4.9, "upper_mark_eV": -0.8}}, "states_at_the_fermi_level_per_eV_per_atom": 0.4, "mean_states_per_eV_per_atom_in_ranges_from_the_fermi_level": {"−1.5 to 0 eV": 0.82, "−0.3 to 0 eV": 0.45, "0 to 0.3 eV": 0.28, "0 to 1.5 eV": 0.18}, "shares_at_the_fermi_level_percent": {"Se 4p": 69, "Cr 3d": 25, "Sb 5p": 2, "Sb 5s": 1, "the rest": 4}, "states_at_the_fermi_level_per_eV_per_atom_of_its_element": {"Cr 3d": 0.33, "Sb 5s": 0.027, "Sb 5p": 0.094, "Se 4p": 0.45}}, "ground_state": {"method": "r²SCAN", "program": "our DFT code", "energy_above_hull_meV_per_atom": 72, "magnetic_order": "ferromagnetic"}, "notes_on_the_results": {"notes": ["Part of Sb 5p lies far down, among the s bands, which pull its lower mark down to −12.7 eV, and can pull its centre too, which comes out at −5.25 eV, so neither is given as a value.", "Within 1.5 eV of the Fermi level the density of states, per eV and atom and averaged over about 0.1 eV, is highest (1.35) at −1.40 eV. Within 1.5 eV of the Fermi level it is lowest (0.093) at +1.10 eV."]}, "run_times": {"this_property": ["Our DFT code, r²SCAN single point with density of states (13 atoms, 6×6×6 k-mesh, 11×11×11 k-mesh for the density of states, spin-polarised): 2.0 min on 16 vCPUs (Intel Xeon)."]}}